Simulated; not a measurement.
{"formula": "BaSbF", "space_group": "P2_1/m", "property": "band gap", "method": {"name": "HSE06, without phonons or spin–orbit coupling, but for the values that name the coupling", "program": "dft", "known_error": "In our tests HSE06 closed several narrow gaps, of up to 0.3 eV, and an optical one of 0.75 eV. A zero can also be false where the real crystal has a lower symmetry."}, "notes": ["The calculation keeps the crystal's symmetry, so it could miss a gap that needs orbitals or charges to order, or atoms to pair."], "caution": "The crystal's structure or ground state is in some doubt; see the notes after the results.", "structure": {"cell": {"a": 4.578, "b": 4.458, "c": 8.464, "beta": 92.25}, "sites": [["Ba", "2e", 0.2381, 0.25, 0.3301], ["Sb", "2e", 0.7118, 0.25, 0.0064], ["F", "2e", 0.7507, 0.25, 0.4998]], "relaxed_in": "r²SCAN+rVV10", "starting_structure": "a calculated one from the Alexandria database"}, "values": {"band_gap_eV": 0.0, "band_gap_with_spin_orbit_eV": 0.0}, "ground_state": {"method": "r²SCAN+rVV10", "program": "dft", "energy_above_hull_meV_per_atom": 70, "band_gap_eV": 0.0, "band_gap_with_spin_orbit_eV": 0.0, "magnetic_order": "none"}, "notes_on_the_results": {"notes": ["The valence and conduction bands overlap, by at least 0.16 eV.", "When HSE06 is made self-consistent with spin–orbit coupling, any gap is still under 0.05 eV.", "The remaining notes are on the crystal's structure and ground state.", "The ground state's bands, in r²SCAN+rVV10, touch or overlap only slightly, and that functional can close a real gap."]}, "run_times": {"this_property": ["HSE06 single point with band energies (6 atoms, 96 k-points, bands at 8 k-points): 23 s on 16 vCPUs (AMD EPYC).", "HSE06+SOC single point with band energies (6 atoms, 96 k-points, bands at 2 k-points): 1.9 min on 16 vCPUs (AMD EPYC).", "Together these used 36 vCPU-minutes."]}}